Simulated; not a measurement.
{"material": "Pnma Co₂Si(001) on P-4m2 AlInP₂(100) [zincblende (110)]", "family": "metals on semiconductors and insulators", "design": {"substrate": "AlInP2", "film": "Co2Si", "fit": 1}, "method": "One abrupt interface between two stoichiometric slabs in vacuum, at 0 K, with the film strained to the substrate. Indices are on the axes of each space group's standard setting. Each crystal was relaxed beforehand in r²SCAN+rVV10 in VASP. The learned potential PET-MAD ranked its faces and endings, and with D3 chose the arrangement, and but for magnetic metals and some other magnets set the film's thinning and inner displacements and each slab's far face, which DFT holds as they are. r²SCAN+rVV10 in our DFT code (PAW, 480 eV, dipole correction) relaxed up to 6 Å on each side of the interface, and the same atoms of each slab alone, for up to three pairs of endings. The values are those of the pair with the highest work of separation less the cost of its two cuts, which is the potential's less what the bare slabs gain in DFT. Band edges are those of the unstrained bulk crystals in HSE06, plus any spin–orbit shift from r²SCAN in VASP, lined up by the atoms' potentials in each slab's middle, and followed to the interface along any field there.", "check_against_measurements": {"summary": "The barriers were compared with published measurements on 249 pairs, whatever face was measured and with a pair's two barriers related by its measured gap, and were 0.45 eV off for electrons and 0.53 for holes (root mean square), with the largest misses on wide gaps. Their differences between two substrates under one metal beat predicting none, though for electrons only narrowly without the gaps of over 5 eV, but those between two metals on one substrate didn't: they were 0.44 eV off against 0.38, though 70% of those measured at 0.2 eV or more had the right sign. The works were compared with those of 62 pairs, mostly from liquid drops on ceramics or glass and then raised by 28% (the median by which the solid metals' calculated surface energies exceed their liquids' measured surface tensions), and were 0.76 J/m² too high on average, most of all on nitrides, SiC and diamond, and their differences were worse than predicting none (1.04 against 0.54 J/m²). The dipole is unchecked. Where two metals' barriers were calculated to differ by 0.65 eV or more, the measured difference was typically a third of that, so a ranking of metals is the calculation's, and may not hold in real contacts. The 25 electron barriers that were calculated at 0.6 eV or less, with 1.5 eV or more for holes, were 0.5 eV too low on average. About a fifth of the library was added after this comparison: most of its magnets, ordered alloys and semimetals, every crystal of over 24 atoms, and those with Pr, Nd or a noble gas. Eleven electron barriers with those metals, seven of them Cr's, were then 0.77 eV off, or 0.43 without Cr on BN, which was 2.2 eV too low. Three more were stopped unfinished.", "properties": {"electron barrier": {"bar": "missed, with an error in a change of substrate of 0.63 eV, against a bar of 0.40 and 1.31 for predicting no change", "least_change_taken_as_resolved": "0.65 eV"}, "hole barrier": {"bar": "missed, with an error in a change of substrate of 0.80 eV, against a bar of 0.40 and 1.71 for predicting no change", "least_change_taken_as_resolved": "0.8 eV"}}, "failed": {"a barrier's change between two metals on one substrate": "an error of 0.44 eV, against a bar of 0.40 and 0.38 for predicting no change", "work of separation": "an error in a change of 1.04 J/m², against a bar of 0.45 and 0.54 for predicting no change"}}, "known_limit": "Against measurements of liquid metals on crystals with a gap, this method's works of separation did worse than predicting no change. They are those of ideal, clean faces, and can be many times the measured ones, above all on diamond, SiC and nitrides.", "warnings": ["Under this face, AlInP₂'s ordered cell has planes with unlike shares of In and Al, where a random alloy's are alike. So its bare levels and the values belong to this ordering and ending, and needn't be the alloy's.", "Co₂Si is taken to have no magnetic order, and so has no spin here, whether or not r²SCAN would give it a moment.", "AlInP₂ is a small ordered cell, which stands for a crystal whose mixed atoms are usually disordered. Its gap and band edges may differ from a random one's by a few tenths of an eV.", "Nothing tests how far the two crystals would react in time, or whether this interface could be grown. Other faces, endings or oxygen contents can give very different values."], "caution": "Some of these results are doubtful; see the notes after them.", "substrate": {"formula": "AlInP2", "space_group": "P-4m2", "lattice_lengths_A": [4.0, 4.0, 5.688], "face": "(100)", "cells_in_the_ending": 1, "outer_planes_before_relaxing": "AlP, InP at 2.0 Å", "on_the_relaxed_bare_face": "each element's outermost atom lies at a depth of 0.0 Å for P, 0.7 Å for Al and 2.1 Å for In", "hse06_gap_eV": 2.19, "r2scan_rvv10_gap_without_spin_orbit_coupling_eV": 1.84, "spin_orbit_coupling_included": true, "bare_ionisation_energy_eV": 5.94, "bare_electron_affinity_eV": 3.76}, "film": {"formula": "Co2Si", "space_group": "Pnma", "lattice_lengths_A": [4.798, 3.659, 6.982], "face": "(001)", "cells_in_the_ending": 1, "outer_planes_before_relaxing": "CoSi, Co at 1.1 Å, Co at 1.5 Å, CoSi at 2.4 Å", "on_the_relaxed_bare_face": "each element's outermost atom lies at a depth of 0.0 Å for Co and 0.2 Å for Si", "note": "The lattice lengths are the unstrained crystal's, and the bare levels the strained film's.", "bare_work_function_eV": 4.65}, "fit": "4 cells of Co₂Si(001) on 3 of AlInP₂(100), with [010] along [011], in 68.2 Å² and 156 atoms; the film is strained by +2.3% and −5.0% in the plane and +1.9% along its normal", "values": {"electron_barrier_eV": 1.18, "hole_barrier_eV": 1.01, "work_of_separation_J_per_m2": 2.42, "shortest_distance_across_A": 2.15, "interface_dipole_eV": -0.28}, "standard_errors": {}, "definitions": {"electron_barrier_eV": "The substrate's conduction edge less the Fermi level.", "hole_barrier_eV": "The Fermi level less the substrate's valence edge.", "work_of_separation_J_per_m2": "The energy to part the interface into two relaxed slabs, with the film still strained.", "shortest_distance_across_A": "The shortest distance between an atom of the substrate and one of the film.", "interface_dipole_eV": "How far joining raises the film's levels against the substrate's, from where a common vacuum level puts them."}, "search": ["the learned potential PET-MAD, with D3's dispersion, relaxed 32 placings of 2 pairs of endings, and has a work of separation of 2.62 J/m² for this one", "AlInP₂ ends, before relaxing and in one cell of its face, in AlP, InP at 2.0 Å", "Co₂Si ends, before relaxing and in one cell of its face, in CoSi, Co at 1.1 Å, Co at 1.5 Å, CoSi at 2.4 Å", "AlInP₂'s indices are on its ordered cell's axes, and its (100) is the (110) face of its parent zincblende"], "other_endings": ["in the same DFT with AlInP₂ ending in InP, AlP at 2.0 Å, which ranks 0.18 J/m² behind: electron barrier 0.96 eV, hole barrier 1.23 eV, dipole +0.11 eV and work of separation 2.24 J/m², with a bare ionisation energy of 5.78 eV for AlInP₂ and Co–P nearest across (its joined cell's furthest atom, of In, moved 1.31 Å; less sure, for a rearranged joined cell)"], "bonding": "shortest distance across 2.15 Å (Co–P, the film's atom first); contacts within 1.17 times their covalent radii and 0.7 Å of both atoms' shortest: Co–P 10.3 per nm² at 2.15–2.56 Å, Si–P 1.5 per nm² at 2.23 Å, Co–Al 8.8 per nm² at 2.33–2.84 Å, Si–Al 4.4 per nm² at 2.47–2.69 Å", "structure": {"cell_A": [[4.0, 5.688, 0.0], [-7.999, 5.688, 0.0], [0.0, 0.0, 46.08]], "symbols": "In P Al P In P Al P In P Al P In P Al P In P Al P In P Al P In P Al P In P Al P In P Al P In P Al P In P Al P In P Al P In P Al P In P Al P In P Al P Co Si Co Co Si Co Co Si Co Co Si Co Co Si Co Co Si Co Co Si Co Co Si Co Co Si Co Co Si Co Co Si Co Co Si Co Co Si Co Co Si Co Co Si Co Co Si Co Co Si Co Co Si Co Co Si Co Co Si Co Co Si Co Co Si Co Co Si Co Co Si Co Co Si Co Co Si Co Co Si Co Co Si Co Co Si Co Co Si Co Co Si Co Co Si Co", "substrate_atoms": 60, "positions_from_the_learned_potential_A": [[-4.01, 5.27, 7.33], [-2.0, 9.63, 6.74], [-2.0, 8.51, 8.83], [-4.0, 7.22, 8.88], [-4.0, 5.67, 10.92], [-2.0, 9.79, 10.87], [-2.0, 8.53, 12.89], [-4.0, 7.24, 12.89], [-4.0, 5.69, 14.89], [-2.0, 9.83, 14.89], [-2.0, 8.53, 16.89], [-4.0, 7.24, 16.89], [-4.0, 5.69, 18.89], [-2.0, 9.83, 18.89], [-2.04, 8.48, 20.81], [-4.04, 7.21, 20.9], [-4.07, 5.53, 22.83], [-2.05, 9.7, 22.79], [-2.47, 8.43, 24.74], [-4.52, 7.31, 24.57], [-4.01, 10.95, 7.33], [1.99, 3.94, 6.74], [-6.0, 8.51, 8.83], [-0.0, 1.53, 8.88], [-4.0, 11.36, 10.92], [2.0, 4.11, 10.87], [-6.0, 8.53, 12.89], [0.0, 1.55, 12.89], [0.0, 0.0, 14.89], [2.0, 4.14, 14.89], [-6.0, 8.53, 16.89], [0.0, 1.55, 16.89], [0.0, 0.0, 18.89], [2.0, 4.14, 18.89], [2.01, 2.91, 20.93], [0.05, 1.57, 20.94], [-7.9, 5.74, 22.99], [1.96, 4.37, 22.84], [2.67, 3.94, 25.03], [0.16, 1.59, 25.16], [-0.01, 5.27, 7.33], [-2.0, 3.94, 6.74], [-2.0, 2.82, 8.83], [-0.0, 7.22, 8.88], [0.0, 5.67, 10.92], [-2.0, 4.11, 10.87], [-2.0, 2.84, 12.89], [0.0, 7.24, 12.89], [0.0, 5.69, 14.89], [-2.0, 4.14, 14.89], [-2.0, 2.84, 16.89], [0.0, 7.24, 16.89], [0.0, 5.69, 18.89], [-2.0, 4.14, 18.89], [-1.99, 2.79, 20.84], [-0.02, 7.25, 20.89], [-0.12, 5.79, 22.96], [-2.01, 4.08, 22.79], [-1.81, 3.08, 24.91], [-0.83, 6.64, 25.31], [0.69, 5.53, 39.34], [-1.23, 6.9, 39.16], [0.73, 3.37, 38.35], [-1.28, 4.8, 38.02], [0.67, 5.55, 37.1], [-1.4, 7.02, 36.83], [0.27, 3.7, 35.95], [-1.85, 5.21, 35.65], [0.1, 5.95, 34.83], [-1.89, 7.37, 34.42], [0.13, 3.8, 33.64], [-1.75, 5.14, 33.33], [0.61, 5.59, 32.41], [-1.27, 6.93, 32.1], [0.76, 3.35, 31.32], [-1.24, 4.77, 30.9], [0.71, 5.52, 30.11], [-1.41, 7.03, 29.78], [0.26, 3.75, 28.91], [-1.82, 5.22, 28.61], [0.11, 5.96, 27.64], [-1.89, 7.43, 27.21], [0.09, 3.84, 26.64], [-1.81, 5.02, 26.31], [-3.31, 8.37, 39.34], [2.77, 4.05, 39.16], [-3.27, 6.22, 38.35], [-5.28, 7.65, 38.02], [-3.33, 8.39, 37.1], [2.6, 4.17, 36.83], [-3.73, 6.55, 35.95], [-5.85, 8.05, 35.65], [-3.9, 8.8, 34.83], [2.11, 4.53, 34.42], [-3.87, 6.64, 33.64], [-5.75, 7.98, 33.33], [-3.39, 8.43, 32.41], [2.73, 4.08, 32.1], [-3.24, 6.2, 31.32], [-5.25, 7.61, 30.89], [-3.31, 8.37, 30.11], [2.61, 4.18, 29.78], [-3.71, 6.59, 28.89], [-5.87, 8.09, 28.57], [-3.92, 8.77, 27.66], [2.1, 4.51, 27.27], [-3.9, 6.55, 26.59], [-5.98, 7.76, 26.2], [-1.31, 2.69, 39.34], [-3.23, 4.05, 39.16], [2.73, 6.22, 38.35], [0.72, 7.65, 38.02], [-1.33, 2.7, 37.1], [-3.4, 4.17, 36.83], [2.27, 6.55, 35.95], [0.15, 8.05, 35.65], [-1.9, 3.11, 34.83], [-3.89, 4.53, 34.42], [2.13, 6.64, 33.64], [0.25, 7.98, 33.33], [-1.39, 2.74, 32.41], [-3.27, 4.08, 32.1], [2.76, 6.19, 31.32], [0.76, 7.62, 30.9], [-1.26, 2.65, 30.1], [-3.39, 4.17, 29.81], [2.23, 6.53, 28.89], [0.15, 8.03, 28.6], [-1.88, 3.1, 27.84], [-3.87, 4.52, 27.47], [2.07, 6.66, 26.6], [0.38, 8.11, 26.26], [-5.31, 5.53, 39.34], [0.77, 1.21, 39.16], [-1.27, 9.06, 38.35], [-3.28, 10.49, 38.02], [-5.33, 5.55, 37.1], [0.6, 1.33, 36.83], [-1.73, 9.39, 35.95], [-3.85, 10.9, 35.65], [-5.9, 5.95, 34.83], [0.11, 1.68, 34.42], [-1.87, 9.49, 33.64], [-3.75, 10.82, 33.33], [-5.39, 5.59, 32.41], [0.73, 1.24, 32.1], [-1.25, 9.04, 31.33], [-3.24, 10.47, 30.89], [-5.24, 5.5, 30.1], [0.6, 1.31, 29.8], [-1.76, 9.37, 28.92], [-3.86, 10.87, 28.52], [-5.86, 5.96, 27.86], [0.06, 1.68, 27.46], [-1.91, 9.72, 26.71], [-3.73, 10.97, 26.15]], "relaxed_positions_A": [[-4.01, 5.27, 7.33], [-2.0, 9.63, 6.74], [-2.0, 8.51, 8.83], [-4.0, 7.22, 8.88], [-4.0, 5.67, 10.92], [-2.0, 9.79, 10.87], [-2.0, 8.53, 12.89], [-4.0, 7.24, 12.89], [-4.0, 5.69, 14.89], [-2.0, 9.83, 14.89], [-2.0, 8.53, 16.89], [-4.0, 7.24, 16.89], [-4.0, 5.69, 18.89], [-2.0, 9.83, 18.89], [-2.02, 8.48, 20.82], [-4.01, 7.21, 20.9], [-4.03, 5.56, 22.84], [-2.04, 9.76, 22.78], [-2.34, 8.39, 24.66], [-4.46, 7.33, 24.65], [-4.01, 10.95, 7.33], [1.99, 3.94, 6.74], [-6.0, 8.51, 8.83], [-0.0, 1.53, 8.88], [-4.0, 11.36, 10.92], [2.0, 4.11, 10.87], [-6.0, 8.53, 12.89], [0.0, 1.55, 12.89], [0.0, 0.0, 14.89], [2.0, 4.14, 14.89], [-6.0, 8.53, 16.89], [0.0, 1.55, 16.89], [0.0, 0.0, 18.89], [2.0, 4.14, 18.89], [2.04, 2.9, 20.92], [0.05, 1.6, 20.9], [-7.9, 5.79, 22.94], [2.04, 4.31, 22.86], [2.73, 3.93, 25.09], [0.11, 1.56, 25.18], [-0.01, 5.27, 7.33], [-2.0, 3.94, 6.74], [-2.0, 2.82, 8.83], [-0.0, 7.22, 8.88], [0.0, 5.67, 10.92], [-2.0, 4.11, 10.87], [-2.0, 2.84, 12.89], [0.0, 7.24, 12.89], [0.0, 5.69, 14.89], [-2.0, 4.14, 14.89], [-2.0, 2.84, 16.89], [0.0, 7.24, 16.89], [0.0, 5.69, 18.89], [-2.0, 4.14, 18.89], [-2.01, 2.8, 20.85], [-0.02, 7.22, 20.9], [-0.06, 5.7, 22.93], [-2.01, 4.05, 22.83], [-1.89, 3.12, 25.02], [-0.84, 6.65, 25.15], [0.68, 5.54, 39.43], [-1.24, 6.9, 39.26], [0.72, 3.38, 38.44], [-1.3, 4.81, 38.12], [0.65, 5.55, 37.2], [-1.41, 7.02, 36.92], [0.25, 3.71, 36.05], [-1.87, 5.22, 35.74], [0.09, 5.96, 34.93], [-1.91, 7.38, 34.51], [0.12, 3.81, 33.74], [-1.76, 5.14, 33.42], [0.6, 5.59, 32.51], [-1.28, 6.93, 32.19], [0.73, 3.36, 31.4], [-1.27, 4.78, 30.98], [0.7, 5.52, 30.19], [-1.43, 7.04, 29.88], [0.26, 3.74, 28.97], [-1.83, 5.22, 28.69], [0.13, 5.94, 27.77], [-1.87, 7.39, 27.38], [0.1, 3.82, 26.69], [-1.75, 5.09, 26.39], [-3.32, 8.38, 39.43], [2.76, 4.06, 39.26], [-3.28, 6.22, 38.44], [-5.29, 7.65, 38.12], [-3.35, 8.4, 37.2], [2.59, 4.18, 36.92], [-3.75, 6.55, 36.05], [-5.87, 8.06, 35.74], [-3.91, 8.8, 34.93], [2.09, 4.53, 34.51], [-3.88, 6.65, 33.74], [-5.76, 7.99, 33.42], [-3.4, 8.44, 32.51], [2.72, 4.09, 32.19], [-3.27, 6.21, 31.4], [-5.28, 7.63, 30.97], [-3.32, 8.38, 30.18], [2.58, 4.18, 29.87], [-3.72, 6.58, 28.96], [-5.87, 8.08, 28.62], [-3.91, 8.75, 27.7], [2.1, 4.51, 27.34], [-3.85, 6.53, 26.64], [-6.01, 7.74, 26.25], [-1.32, 2.69, 39.43], [-3.24, 4.06, 39.26], [2.72, 6.22, 38.44], [0.7, 7.65, 38.12], [-1.35, 2.71, 37.2], [-3.41, 4.18, 36.92], [2.25, 6.55, 36.05], [0.13, 8.06, 35.74], [-1.91, 3.11, 34.93], [-3.91, 4.53, 34.51], [2.12, 6.65, 33.74], [0.24, 7.99, 33.42], [-1.4, 2.75, 32.51], [-3.28, 4.09, 32.19], [2.73, 6.21, 31.4], [0.74, 7.63, 30.98], [-1.28, 2.66, 30.17], [-3.41, 4.17, 29.88], [2.23, 6.53, 28.97], [0.15, 8.03, 28.67], [-1.87, 3.09, 27.86], [-3.85, 4.5, 27.49], [2.07, 6.67, 26.67], [0.29, 8.03, 26.34], [-5.32, 5.54, 39.43], [0.76, 1.21, 39.26], [-1.28, 9.06, 38.44], [-3.29, 10.5, 38.12], [-5.35, 5.55, 37.2], [0.59, 1.33, 36.92], [-1.75, 9.4, 36.05], [-3.87, 10.9, 35.74], [-5.91, 5.96, 34.93], [0.09, 1.69, 34.51], [-1.88, 9.49, 33.74], [-3.76, 10.83, 33.42], [-5.4, 5.59, 32.51], [0.72, 1.24, 32.19], [-1.27, 9.06, 31.4], [-3.27, 10.48, 30.97], [-5.27, 5.5, 30.17], [0.59, 1.32, 29.88], [-1.77, 9.37, 28.97], [-3.87, 10.86, 28.6], [-5.85, 5.94, 27.9], [0.08, 1.68, 27.55], [-1.89, 9.67, 26.73], [-3.72, 11.01, 26.27]], "largest_force_eV_per_A": 0.052}, "notes_on_the_results": {"warnings": ["The joined cell has rearranged, moving an atom of Al in AlInP₂ by 1.3 Å, and another search could end elsewhere.", "Co₂Si relaxed to a volume 6% under that of the measured structure from which it started."]}, "run_times": ["structure search with the learned potential PET-MAD and D3 (156 atoms): 385 s on 16 vCPUs (AMD EPYC).", "r²SCAN+rVV10 potentials and edges of a bulk crystal in our DFT code (4 atoms): 5 s on 16 vCPUs (AMD EPYC).", "HSE06 band edges of a bulk crystal in our DFT code (4 atoms): 7 s on 16 vCPUs (AMD EPYC).", "r²SCAN+rVV10 relaxation of a slab in our DFT code, 5 runs (60 to 156 atoms): 30 to 286 s each on 16 vCPUs (AMD EPYC, Intel Xeon).", "r²SCAN+rVV10 single point of a slab in our DFT code, 5 runs (60 to 156 atoms): 48 to 332 s each on 16 vCPUs (AMD EPYC, Intel Xeon)."]}